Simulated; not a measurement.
{"series": "Ir(C2H5)(CO)3* + H* → Ir(CO)3* + C2H6*, on the clean faces of conductors", "what_changes": "the face", "about": "These values are gathered from the members' own records, and the series may have further members that aren't given here. A pair of members is compared in the methods that have both. The methods disagree on it if two put it in opposite orders, each by more than any stated margin, and it's otherwise too close to tell if one is within that margin. Signs are counted likewise. A percentage is null where the mean size is within the margin. Agreement between methods doesn't show that they're right.", "quantities": [{"quantity": "the reaction's energy, in eV", "methods_and_checks": ["Plane-wave PAW DFT. rev-vdW-DF2 made the structures and vibrations, from starts that learned potentials proposed, and r²SCAN+rVV10, optB88-vdW and RPBE are single points on those structures. optB88-vdW is close kin to rev-vdW-DF2, so their agreement shows little, and RPBE has no dispersion, so it binds large fragments too weakly. A star marks what is adsorbed. Each fragment is alone in its cell on a clean face, where a film that grows is crowded and rough. Energies are electronic, with no zero-point energy unless they say so. Against 9 binding energies of H, O and small molecules on Ru, Rh and Ir, derived from measurements, the mean absolute error was 0.33 eV (29% of the mean size) in rev-vdW-DF2, 0.49 (43%) in r²SCAN+rVV10, 0.33 (29%) in optB88-vdW and 0.29 (25%) in RPBE. In rev-vdW-DF2, all of them were too strong. RPBE's error is mostly that of NH₃ and two alkanes, which it binds too weakly or not at all. In rev-vdW-DF2, 7 differences between them of over 0.2 eV (0.61 on average) were 25% off, and 100% had the right sign. So rev-vdW-DF2 missed our pass mark (0.2 eV and 25%, with differences under 50% off and 85% right in sign). Trends between faces are barely tested. No measured case had a halogen, a precursor or a large ligand, or was on Mo or a compound. In all 26 whole reactions that were checked against tabulated enthalpies (of metal halides, carbonyls and RuO₄), all four methods put the way from the gaseous precursor to the film too far uphill, by a mean 1.6 to 1.9 eV a molecule (47% to 57% of the mean size). Their spread doesn't show this error, and how it's shared among the steps is unknown."], "members": [{"member": "Ir(111)", "note": "Ir(C2H5)(CO)3* has a ligand that touches its Ir only by another atom than the usual C, which is 2.69 Å away.", "rev-vdW-DF2": 0.17, "r²SCAN+rVV10": 0.39, "optB88-vdW": -0.03, "RPBE": -0.54}, {"member": "IrAl(110)", "rev-vdW-DF2": -0.06, "r²SCAN+rVV10": 0.11, "optB88-vdW": -0.12, "RPBE": -0.43}], "agreement": {"margin": 0.05, "all methods but RPBE": {"on_each_member's_sign": {"agree": 0, "disagree": 1, "too_close_to_tell": 1}, "on_each_pair's_order": {"agree": 1, "disagree": 0}}, "all methods": {"on_each_member's_sign": {"agree": 0, "disagree": 2}, "on_each_pair's_order": {"agree": 0, "disagree": 1}}, "r²SCAN+rVV10 against rev-vdW-DF2": {"on_each_member's_sign": {"agree": 1, "disagree": 1}, "on_each_pair's_order": {"agree": 1, "disagree": 0}, "mean_difference": 0.195, "mean_absolute_difference_as_percent_of_the_mean_size": 169.6, "mean_absolute_difference_in_changes_between_members_as_percent_of_their_mean_size": 21.7}, "optB88-vdW against rev-vdW-DF2": {"on_each_member's_sign": {"agree": 1, "disagree": 0, "too_close_to_tell": 1}, "on_each_pair's_order": {"agree": 1, "disagree": 0}, "mean_difference": -0.13, "mean_absolute_difference_as_percent_of_the_mean_size": 113.0, "mean_absolute_difference_in_changes_between_members_as_percent_of_their_mean_size": 60.9}, "RPBE against rev-vdW-DF2": {"on_each_member's_sign": {"agree": 1, "disagree": 1}, "on_each_pair's_order": {"agree": 0, "disagree": 1}, "mean_difference": -0.54, "mean_absolute_difference_as_percent_of_the_mean_size": 469.6, "mean_absolute_difference_in_changes_between_members_as_percent_of_their_mean_size": 147.8}}}, {"quantity": "the barrier, as the rise from the reactants to the highest of them, the top and the products, in eV", "methods_and_checks": ["Plane-wave PAW DFT. rev-vdW-DF2 made the structures and vibrations, from starts that learned potentials proposed, and r²SCAN+rVV10, optB88-vdW and RPBE are single points on those structures. optB88-vdW is close kin to rev-vdW-DF2, so their agreement shows little, and RPBE has no dispersion, so it binds large fragments too weakly. A star marks what is adsorbed. Each fragment is alone in its cell on a clean face, where a film that grows is crowded and rough. Energies are electronic, with no zero-point energy unless they say so. Against 15 barriers of small molecules on Ru, Rh, Ir and NiAl, derived from measurements (three are those of functionals that match molecular beams, one of them RPBE), the mean absolute error was 0.41 eV (46% of the mean size) in rev-vdW-DF2, 0.50 (55%) in r²SCAN+rVV10, 0.35 (39%) in optB88-vdW and 0.16 (18%) in RPBE. On average rev-vdW-DF2 put the 7 from the gas 0.56 eV (77%) too low, the 5 splittings on the surface 0.29 eV (31%) too low and the 3 recombinations 0.28 eV (22%) too high. In rev-vdW-DF2, 29 differences between them of over 0.2 eV (0.87 on average) were 58% off, and 86% had the right sign. So rev-vdW-DF2 missed our pass mark (0.2 eV and 25%, with differences under 50% off and 85% right in sign). RPBE met it. Trends between faces are barely tested. No measured case had a halogen, a precursor or a large ligand, or was on Mo or a silicide. In all 26 whole reactions that were checked against tabulated enthalpies (of metal halides, carbonyls and RuO₄), all four methods put the way from the gaseous precursor to the film too far uphill, by a mean 1.6 to 1.9 eV a molecule (47% to 57% of the mean size). Their spread doesn't show this error, and how it's shared among the steps is unknown."], "members": [{"member": "Ir(111)", "note": "On the lowest proposed path DFT couldn't converge this step's saddle, so the barrier is only an estimate, which may be too high or too low. Ir(C2H5)(CO)3* has a ligand that touches its Ir only by another atom than the usual C, which is 2.69 Å away. ", "rev-vdW-DF2": 1.18, "r²SCAN+rVV10": 1.34, "optB88-vdW": 1.11, "RPBE": 0.93}, {"member": "IrAl(110)", "rev-vdW-DF2": 1.0, "r²SCAN+rVV10": 1.12, "optB88-vdW": 1.01, "RPBE": 1.0}], "agreement": {"margin": 0.05, "all methods but RPBE": {"on_each_member's_sign": {"agree": 2, "disagree": 0}, "on_each_pair's_order": {"agree": 1, "disagree": 0}}, "all methods": {"on_each_member's_sign": {"agree": 2, "disagree": 0}, "on_each_pair's_order": {"agree": 0, "disagree": 1}}, "r²SCAN+rVV10 against rev-vdW-DF2": {"on_each_member's_sign": {"agree": 2, "disagree": 0}, "on_each_pair's_order": {"agree": 1, "disagree": 0}, "mean_difference": 0.14, "mean_absolute_difference_as_percent_of_the_mean_size": 12.8, "mean_absolute_difference_in_changes_between_members_as_percent_of_their_mean_size": 22.2}, "optB88-vdW against rev-vdW-DF2": {"on_each_member's_sign": {"agree": 2, "disagree": 0}, "on_each_pair's_order": {"agree": 1, "disagree": 0}, "mean_difference": -0.03, "mean_absolute_difference_as_percent_of_the_mean_size": 3.7, "mean_absolute_difference_in_changes_between_members_as_percent_of_their_mean_size": 44.4}, "RPBE against rev-vdW-DF2": {"on_each_member's_sign": {"agree": 2, "disagree": 0}, "on_each_pair's_order": {"agree": 0, "disagree": 1}, "mean_difference": -0.125, "mean_absolute_difference_as_percent_of_the_mean_size": 11.5, "mean_absolute_difference_in_changes_between_members_as_percent_of_their_mean_size": 138.9}}}]}